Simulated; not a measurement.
{"formula": "YTeO3(NO3)", "space_group": "Cmce", "property": "relaxed structure and formation energy", "method": {"name": "r²SCAN+rVV10", "program": "dft", "known_error": "On layered crystals in our tests, it missed measured formation enthalpies by 0.08 eV per atom and volumes by 1.9% on average. Its competing phases and elements may have used one too. Put on one zero, their energies agreed within 0.13 meV per atom in nine of ten, but about one magnetic run in fifty ended in another state."}, "notes": ["A learned potential took the relaxation's first steps, and DFT finished it. No distortion of lower symmetry was looked for, except any that an order of spins or orbitals brings, so the crystal may be unstable against one.", "The values with spin–orbit coupling rest on a further run, with no atom moved. All the others leave it out.", "The hull is built from a list of measured and predicted phases of these elements, in the same method. Most of those were relaxed by a learned potential and then loosely by DFT, which in a few left the potential's cell as it was.", "In our tests the cohesive energies of 22 transition metals missed by 0.4 eV per atom on average, and a compound carries its elements' errors in proportion.", "A label such as O1 counts that element's sites, in the structure's order.", "Our list of phases has no other structure of this formula, so none was compared.", "The gap in r²SCAN+rVV10 is typically 20 to 30% too narrow, by our tests."], "structure": {"cell": {"a": 7.671, "b": 15.312, "c": 8.726}, "sites": [["Y", "8f", 0, 0.227, 0.0066], ["N", "8f", 0, 0.1015, 0.2616], ["Te", "8e", 0.25, 0.3952, 0.25], ["O", "8f", 0, 0.053, 0.3714], ["O", "8f", 0, 0.0761, 0.1249], ["O", "8f", 0, 0.1335, 0.8044], ["O", "8f", 0, 0.1859, 0.2783], ["O", "16g", 0.219, 0.1817, 0.5819]], "relaxed_in": "r²SCAN+rVV10", "before_relaxation": {"source": "a calculated one from the Open Quantum Materials Database", "space_group": "Cmce", "cell": {"a": 7.639, "b": 15.177, "c": 8.694}, "sites": [["Y", "8f", 0, 0.2268, 0.0071], ["N", "8f", 0, 0.0995, 0.262], ["Te", "8e", 0.25, 0.3991, 0.25], ["O", "8f", 0, 0.0502, 0.3742], ["O", "8f", 0, 0.0732, 0.1235], ["O", "8f", 0, 0.1317, 0.8049], ["O", "8f", 0, 0.1855, 0.2781], ["O", "16g", 0.2185, 0.1788, 0.5786]]}}, "values": {"formation_energy_eV_per_atom": -1.708, "energy_above_hull_meV_per_atom": 20, "cohesive_energy_eV_per_atom": 4.9, "band_gap_eV": 3.14, "gap_is_direct": true, "least_direct_gap_eV": 3.14, "density_g_per_cm3": 4.23, "volume_Å3_per_atom": 14.24, "magnetic_order": "none", "formation_energy_with_spin_orbit_eV_per_atom": -1.702, "band_gap_with_spin_orbit_eV": 3.14, "least_direct_gap_with_spin_orbit_eV": 3.14, "dimensions_of_bonding": 2, "is_polar": false, "nearest_neighbours_Å": {"N–O": 1.21, "Te–O": 1.9, "Y–O": 2.27}, "neighbours": {"Y": "8 O at 2.27 to 2.53 Å [1 more O at 3.36 Å]", "N": "3 O (1 at 1.21, 1 at 1.25 and 1 at 1.30 Å)", "Te": "4 O (2 at 1.90 and 2 at 2.02 Å)", "O1": "1 N at 1.21 Å", "O2": "1 N at 1.25 Å and 1 Y at 2.53 Å", "O3": "2 Te at 2.02 Å (143° apart) and 1 Y at 2.27 Å", "O4": "1 N at 1.30 Å and 2 Y at 2.40 and 2.45 Å", "O5": "1 Te at 1.90 Å and 2 Y at 2.28 and 2.39 Å"}, "shortest_distances_of_other_pairs_Å": {"Y–Y": 3.9}, "lowest_mixture_of_other_formulas": [{"formula": "Y2TeO6", "space_group": "P2_12_12_1", "share_of_atoms": 0.4, "formation_energy_eV_per_atom": -2.854, "structure_is_from": "the Materials Project"}, {"formula": "Y(NO3)3", "space_group": "P2_1/c", "share_of_atoms": 0.289, "formation_energy_eV_per_atom": -1.084, "structure_is_from": "the Materials Project"}, {"formula": "TeO3", "space_group": "R-3c", "share_of_atoms": 0.267, "formation_energy_eV_per_atom": -1.014, "structure_is_from": "the Materials Project"}, {"formula": "N2", "space_group": "P4_2/mnm", "share_of_atoms": 0.044, "formation_energy_eV_per_atom": -0.047, "structure_is_from": "the Materials Project"}], "energy_above_that_mixture_meV_per_atom": 20}, "notes_on_the_results": {"notes": ["Through its 8 O, Y shares edges with 2 Y, 1 N and 2 Te, and corners with 2 Y, 1 N and 2 Te. Through its 3 O, N shares an edge with 1 Y, and a corner with 1 Y. Through its 4 O, Te shares edges with 2 Y, and corners with 2 Y and 2 Te (Te–O–Te 143°).", "The strongest bonds, judged by their lengths, form layers, and the shortest contact between those is O–O at 2.77 Å.", "The formation energy is relative to hcp Y (ferromagnetic in r²SCAN+rVV10, unlike the real metal; the moments lower that metal by about 40 meV per Y atom), N₂ molecules, trigonal Te and O₂ molecules.", "No moments survive from a start with parallel spins.", "The band gap is direct, at the zone-boundary point k = (0, 1, 0). Here k is in the reciprocal axes of the conventional cell."]}, "run_times": {"relaxation_and_ground_state": ["The learned potential PET-MAD, first guess at the structure, which DFT may not use (36 atoms): 14 s on 4 vCPUs (AMD EPYC).", "r²SCAN+rVV10 single point (36 atoms, 3×3×3 k-mesh, spin-polarised): 14 s on 16 vCPUs (AMD EPYC).", "r²SCAN+rVV10 single point (36 atoms, 3×3×3 k-mesh): 22 s on 4 vCPUs (AMD EPYC).", "r²SCAN+rVV10 relaxation, 2 runs (36 atoms): 18 s (3×3×3 k-mesh, 9 steps) and 19 s (90 k-points, 2 steps) on 16 vCPUs (AMD EPYC).", "r²SCAN+rVV10 single point with band energies, 2 runs (36 atoms, 3×3×3 k-mesh): 14 s (bands at 4 k-points) and 21 s (bands at 50 k-points) on 16 vCPUs.", "r²SCAN+rVV10+SOC single point with band energies (36 atoms, 3×3×3 k-mesh, bands at 9 k-points): 28 s on 16 vCPUs (AMD EPYC).", "Together these used 33 vCPU-minutes."]}}